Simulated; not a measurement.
{"formula": "Li2MoOF5", "space_group": "Cm", "property": "a calculation that gave no result", "of": {"calculation": "magnetocrystalline anisotropy", "settings": {"functional": "r2SCAN", "self-consistent": false}}, "method": {"name": "magnetocrystalline anisotropy, for the crystal as relaxed in r²SCAN+U (U = 2.7 eV on Mo)", "program": "dft"}, "notes": ["The remaining notes are on the crystal's structure and ground state.", "The gap in r²SCAN+U may be too narrow, but a U on Mo or W can also open a gap in a crystal that is really a metal.", "r²SCAN+U can choose the wrong magnetic order, or give one to a crystal that really has none.", "A U can give moments to a compound with one d electron that really has none, as it does the metal SrVO₃, and VO₂, whose ions really pair."], "caution": "The crystal's structure or ground state is in some doubt; see the notes after the results.", "structure": {"cell": {"a": 4.891, "b": 8.585, "c": 4.523, "beta": 90.1}, "sites": [["Li", "4b", 0, 0.1653, 0], ["Mo", "2a", 0.4862, 0, 0.5045], ["O", "2a", 0.2079, 0, 0.7239], ["F", "2a", 0.8247, 0, 0.2364], ["F", "4b", 0.1843, 0.3376, 0.7274], ["F", "4b", 0.3534, 0.1602, 0.2234]], "relaxed_in": "r²SCAN+U (U = 2.7 eV on Mo)", "starting_structure": "a guess, made by putting other elements into another crystal's structure, and relaxing or resizing it with learned potentials"}, "ground_state": {"method": "r²SCAN+U", "program": "dft", "energy_above_hull_meV_per_atom": 0, "magnetic_order": "ferromagnetic", "kind_of_order_is_decided_in_this_method": false}, "notes_on_the_results": {"notes": ["The anisotropy is not settled, since second variation couldn't be solved, and self-consistent runs alone aren't made for an order of so low a symmetry. The finest k-mesh has 90 points, with a smearing of 0.05 eV.", "The remaining notes are on the crystal's structure and ground state.", "The magnetic order is undecided, since the lowest states are too close to rank with confidence.", "The gap depends on the order: in r²SCAN+U and on the same k-points, another state, with opposed spins and no net moment, has a gap that is 0.07 eV wider."]}, "run_times": {"this_calculation": ["r²SCAN single point with force-theorem magnetic anisotropy, stopped by an error (9 atoms, 90 k-points, spin-polarised): 16 s on 16 vCPUs (AMD EPYC).", "r²SCAN single point (9 atoms, 90 k-points, spin-polarised): 11 s on 4 vCPUs (AMD EPYC).", "pymatgen, Ewald sums of magnetic dipoles: 1 s on 4 vCPUs (AMD EPYC).", "Together these used 5.1 vCPU-minutes."]}}